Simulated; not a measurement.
{"formula": "Ca2RhAgC", "space_group": "P4/mmm", "property": "band gap", "method": {"name": "HSE06, without phonons or spin–orbit coupling", "program": "dft", "known_error": "In our tests HSE06 closed several narrow gaps, of up to 0.3 eV, and an optical one of 0.75 eV. A zero can also be false where the real crystal has a lower symmetry."}, "structure": {"cell": {"a": 5.133, "c": 3.825}, "sites": [["Ca", "2e", 0, 0.5, 0.5], ["Rh", "1a", 0, 0, 0], ["Ag", "1c", 0.5, 0.5, 0], ["C", "1b", 0, 0, 0.5]], "relaxed_in": "r²SCAN", "starting_structure": "a calculated one from the Alexandria database"}, "values": {"band_gap_eV": 0.0}, "ground_state": {"method": "r²SCAN", "program": "dft", "energy_above_hull_meV_per_atom": 87, "band_gap_eV": 0.0, "magnetic_order": "none"}, "run_times": {"this_property": ["HSE06 single point with band energies (5 atoms, 224 k-points, bands at 8 k-points): 15 s on 16 vCPUs (AMD EPYC)."]}}